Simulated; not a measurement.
{"formula": "Ni2Pt", "space_group": "Pm", "property": "electric field gradients and quadrupole couplings", "method": {"name": "r²SCAN", "program": "our DFT code", "known_error": "These runs use our DFT code's usual PAW data, as the ground state did."}, "notes": ["The gradients are for atoms at rest. Vzz is the tensor's principal value of largest size. A coupling is the size of eQVzz/h, for the isotope's tabulated quadrupole moment Q (Stone, IAEA, INDC(NDS)-0833, 2021). A site's number counts its element's sites in the structure's order.", "Spin–orbit coupling is left out, which can move the gradients at and beside Pt. In our tests it moved some heavy elements' by next to nothing, and Bi's in Bi₂Se₃ by over half.", "The gradients are those of the magnetic state, whose order, uneven filling of the orbitals or slight distortion can give a site a gradient or an asymmetry that the structure's symmetry forbids. Where it makes a site's atoms differ, the largest is given. An NQR line leaves out the hyperfine field of that order, which would split it.", "The remaining notes are on the crystal's structure and ground state.", "r²SCAN can give a metal moments that are too large, or that the real one lacks, and can choose the wrong order."], "caution": "Some of these results are doubtful; see the notes after them.", "values": {"sites": {"Ni1": {"Vzz_1e21_V_per_m2": -1.06, "asymmetry": 0.66, "isotope": "61Ni", "quadrupole_coupling_size_MHz": 4.15, "highest_NQR_line_MHz": 2.22}, "Ni2": {"Vzz_1e21_V_per_m2": 1.51, "asymmetry": 0.16, "isotope": "61Ni", "quadrupole_coupling_size_MHz": 5.93, "highest_NQR_line_MHz": 2.98}, "Ni3": {"Vzz_1e21_V_per_m2": -1.03, "asymmetry": 0.5, "isotope": "61Ni", "quadrupole_coupling_size_MHz": 4.04, "highest_NQR_line_MHz": 2.1}, "Ni4": {"Vzz_1e21_V_per_m2": 0.32, "asymmetry": 0.23, "isotope": "61Ni", "quadrupole_coupling_size_MHz": 1.26, "highest_NQR_line_MHz": 0.637}, "Ni5": {"Vzz_1e21_V_per_m2": -0.71, "asymmetry": 0.94, "isotope": "61Ni", "quadrupole_coupling_size_MHz": 2.77, "highest_NQR_line_MHz": 1.58}, "Ni6": {"Vzz_1e21_V_per_m2": 1.02, "asymmetry": 0.58, "isotope": "61Ni", "quadrupole_coupling_size_MHz": 3.99, "highest_NQR_line_MHz": 2.1}, "Ni7": {"Vzz_1e21_V_per_m2": -1.03, "asymmetry": 0.64, "isotope": "61Ni", "quadrupole_coupling_size_MHz": 4.03, "highest_NQR_line_MHz": 2.15}, "Ni8": {"Vzz_1e21_V_per_m2": -1.36, "asymmetry": 0.9, "isotope": "61Ni", "quadrupole_coupling_size_MHz": 5.34, "highest_NQR_line_MHz": 3.01}, "Pt1": {"Vzz_1e21_V_per_m2": 4.54, "asymmetry": 0.6, "Vzz_axis": "at 44° to its shortest bond (to Ni)"}, "Pt2": {"Vzz_1e21_V_per_m2": 6.88, "asymmetry": 0.23, "Vzz_axis": "along b"}, "Pt3": {"Vzz_1e21_V_per_m2": -5.26, "asymmetry": 0.65, "Vzz_axis": "towards a neighbouring Pt"}, "Pt4": {"Vzz_1e21_V_per_m2": -4.57, "asymmetry": 0.51, "Vzz_axis": "along c"}}}, "structure": {"cell": {"a": 5.806, "b": 3.64, "c": 7.392, "beta": 108.8}, "sites": [["Ni", "1a", 0, 0, 0], ["Ni", "1a", 0.0081, 0, 0.51], ["Ni", "1a", 0.3212, 0, 0.8287], ["Ni", "1a", 0.3342, 0, 0.3381], ["Ni", "1a", 0.6669, 0, 0.1784], ["Ni", "1b", 0.0046, 0.5, 0.744], ["Ni", "1b", 0.3299, 0.5, 0.5889], ["Ni", "1b", 0.6621, 0.5, 0.4171], ["Pt", "1a", 0.6673, 0, 0.6559], ["Pt", "1b", 0.0007, 0.5, 0.268], ["Pt", "1b", 0.3283, 0.5, 0.0848], ["Pt", "1b", 0.6678, 0.5, 0.9196]], "relaxed_in": "r²SCAN", "starting_structure": "a calculated one from the Alexandria database"}, "ground_state": {"method": "r²SCAN", "program": "our DFT code", "energy_above_hull_meV_per_atom": 25, "magnetic_order": "ferromagnetic"}, "notes_on_the_results": {"notes": ["By Löwdin's projections in our DFT code, Pt2's d orbitals hold 9.04 electrons, and dxy + dx²−y² − (dxz + dyz)/2 − dz² is −0.03, with z along the axis of Vzz; Pt3's d orbitals hold 9.04 electrons, and dxy + dx²−y² − (dxz + dyz)/2 − dz² is +0.06, with z along the axis of Vzz; Pt4's d orbitals hold 9.04 electrons, and dxy + dx²−y² − (dxz + dyz)/2 − dz² is +0.04, with z along the axis of Vzz. These counts move charge from anions to cations, so they compare only between sites with like neighbours, and to about 0.03 electron. A positive imbalance makes Vzz more positive, but uneven p orbitals, which aren't counted, often outweigh it.", "The gradient at Pt1, Pt2, Pt3 and Pt4 is what is left of large parts that cancel.", "The gradient at Ni1, Ni2, Ni3, Ni4, Ni5, Ni6, Ni7 and Ni8 is less sure than the known error says. In our repeats of gradients over 0.3 × 10²¹ V/m² that passed our other checks, our DFT code's and VASP's sizes differed by over a quarter at 17 of 48 sites of Ni, against 4% of the sites of most other elements.", "At Ni1, Ni2, Ni3, Ni4, Ni5, Ni6, Ni7 and Ni8, a coarser mesh of k-points may change the gradient by up to a quarter, or by 0.04 × 10²¹ V/m² where it is small.", "We haven't compared a gradient at Pt1, Pt2, Pt3 and Pt4 with measurement, so the known error doesn't cover it.", "Where the asymmetry is near 1, Vzz's sign and axis say little.", "The remaining notes are on the crystal's structure and ground state.", "Another structure of this formula, one from Alexandria in space group Cmcm, lies 18 meV per atom below the crystal."]}, "run_times": {"this_property": ["Our DFT code, r²SCAN single point with electric field gradients (12 atoms, 1,248 k-points, spin-polarised): 8.1 min on 16 vCPUs (Intel Xeon).", "Our DFT code, r²SCAN single point with electric field gradients on a coarser k-mesh as a check (12 atoms, 616 k-points, spin-polarised): 11 min on 16 vCPUs (Intel Xeon).", "Our DFT code, r²SCAN single point (12 atoms, 616 k-points, spin-polarised): 1.7 min on 16 vCPUs (AMD EPYC).", "Together these used 5.6 vCPU-hours."]}}